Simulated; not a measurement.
{"formula": "Cs2NpBr8", "space_group": "C2/m", "property": "refractive index and optical absorption", "method": {"name": "r²SCAN+rVV10 by independent particles, moved to HSE06's gap, without excitons, local fields, phonons or spin–orbit coupling", "program": "dft", "known_error": "We have no test on magnets, and in our tests on 54 other crystals with direct gaps over 1.2 eV, it missed the refractive index measured below the gap by 3% on average."}, "notes": ["In a magnet one shift for all transitions is crude, and those within an ion's own shell, which colour many such crystals, are missing. Local fields would lower the index and the absorption most for light polarised perpendicular to its layers. In our tests on four layered semiconductors, that index less the one within the layers was 0.2 to 0.6 too high, so a large birefringence may be half the real one, and a small one many times too small or of the wrong sign. With Np, spin–orbit coupling could lower the edge by anything from almost nothing to about 1.2 eV, and no value from this spectrum is corrected for that. If p, d or f levels of Np form a band edge, spin–orbit coupling mixes them, which can brighten a weak or forbidden transition, though not one that parity forbids, and can shrink the spread between polarisations. r²SCAN+rVV10 misplaces the f levels of Np, so the transitions from or to them are unreliable.", "Spin–orbit coupling, which is left out, splits a partly filled f shell, and may change the gap and this spectrum markedly.", "The onsets share the error of HSE06's gap. We have no test on such magnets, and in our tests on four magnetic dioxides of actinides HSE06 missed the measured gap by 0.3 eV on average.", "Coordinates of k are in the reciprocal axes of the conventional cell.", "The remaining notes are on the crystal's structure and ground state.", "A partly filled 5f shell has several states in r²SCAN, and a calculation can end in one that is up to 0.1 eV per atom above the lowest, with another gap and another ranking of the magnetic orders.", "The ground state's moments on neptunium are the spins alone, without the orbital moments that spin–orbit coupling brings. The real moments on neptunium, and their order, may be quite different, or they may vanish.", "r²SCAN puts the filled 5f levels of neptunium too high and the empty ones too low, so the real gap may be much wider than r²SCAN's, as it was by 1.5 to 2 eV in our tests of three dioxides.", "r²SCAN+rVV10 can choose the wrong magnetic order, or give one to a crystal that really has none."], "caution": "The crystal's structure or ground state is in some doubt; see the notes after the results.", "structure": {"cell": {"a": 11.626, "b": 10.958, "c": 8.645, "beta": 119.93}, "sites": [["Cs", "4i", 0.2137, 0, 0.614], ["Np", "2a", 0, 0, 0], ["Br", "4i", 0.2718, 0, 0.247], ["Br", "4i", 0.4342, 0, 0.0719], ["Br", "8j", 0.0284, 0.1725, 0.788]], "relaxed_in": "r²SCAN+rVV10", "starting_structure": "a calculated one from the Alexandria database"}, "values": {"refractive_index_at_long_wavelengths": 1.82, "electronic_permittivity": 3.32, "refractive_index_at_589_nm": 1.91, "refractive_index_at_589_nm_by_polarisation": {"along b": 1.71, "at 54° from c": 1.74, "at 24° from a": 2.23}, "birefringence_at_long_wavelengths": 0.397, "birefringence_at_589_nm": 0.512, "abbe_number": null, "onset_of_direct_absorption_at_1_per_μm_eV": 2.82, "onset_above_band_gap_eV": 0.11, "onset_of_direct_absorption_at_10_per_μm_eV": 3.42, "direct_absorption_at_589_nm_per_μm": 0, "efficiency_of_an_ideal_solar_cell_0.5_μm_thick_by_direct_absorption_percent": 5.9}, "ground_state": {"method": "r²SCAN+rVV10", "program": "dft", "energy_above_hull_meV_per_atom": 100, "magnetic_order": "ferromagnetic", "kind_of_order_is_decided_in_this_method": false}, "notes_on_the_results": {"notes": ["Every transition is moved up by 1.13 eV, which makes the least direct gap 2.74 eV, as in HSE06. The band gap in HSE06 is 2.71 eV, and without phonons nothing is absorbed between the two.", "The transition across r²SCAN+rVV10's least direct gap, at the zone-boundary point k = (0.5, 0.5, −0.5), is forbidden or nearly so: its Kane energy 2|p|²/m is under 0.01 eV. The first transition at that point whose mean Kane energy is 1 eV or more lies 1.48 eV higher.", "Some polarisation reaches 1 per μm at 2.77 eV, and at 3.48 eV all of them do, a spread of 0.71 eV. The first polarisation lies at 7° from a and the last nearly perpendicular to the ab plane, 88° apart. In between, the strongest absorption falls back to 1.1 per μm, at 3.11 eV.", "Up to 10 eV, the mean ε₂, smoothed by 0.1 eV, has 5 peaks, of which the lowest in energy and the most prominent are 1.5 at 3.5 eV, 5.5 at 4.3 eV, 2.4 at 5.8 eV and 2.1 at 7.3 eV.", "The mean index rises by 0.0860 from 656 to 486 nm, for an Abbe number of 10.6, which doesn't count, since the crystal absorbs at or near those wavelengths.", "Sunlight (AM1.5G) offers 3.9 mA/cm² above the band gap of 2.71 eV, of which a film 500 nm thick on a mirror, with no reflection at its front, absorbs 2.7. With only the radiative loss of a perfect absorber with that gap, a film's efficiency would be 5.9%.", "The remaining notes are on the crystal's structure and ground state.", "The magnetic order is undecided, since the lowest states are too close to rank with confidence. The spins lie 8.0 Å or more apart and hardly couple, so they would be paramagnetic at all but the lowest temperatures."]}, "run_times": {"this_property": ["HSE06 single point with band energies, 2 runs (11 atoms, 18 k-points, bands at 4 k-points, spin-polarised): 5.0 to 5.3 min each on 16 vCPUs (Intel Xeon).", "PBEsol+U single point, 2 runs (11 atoms, 9 k-points, spin-polarised): 16 to 30 s each on 4 vCPUs (Intel Xeon).", "PBEsol+U search for the lowest filling of the orbitals (11 atoms, 9 k-points, spin-polarised, light settings): 2.2 min on 4 vCPUs (Intel Xeon).", "r²SCAN+rVV10 single point with independent-particle optics, 2 runs (11 atoms, 100 k-points, spin-polarised): 2.3 min (1 k-point for the optics, 38 empty bands) and 11 min (91 empty bands, k·p interpolation between the k-points) on 16 vCPUs (Intel Xeon).", "Together these used 6.4 vCPU-hours."]}}